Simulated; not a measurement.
{"formula": "Na3Ca2MoO6", "space_group": "C2/m", "property": "altermagnetism and spin splitting", "method": {"name": "r²SCAN+U (U = 2.7 eV on Mo)", "program": "dft", "known_error": "Its classing of a given order agreed with a second analysis for all 137 antiferromagnets in our tests, so it is as sure as the calculated order and structure."}, "notes": ["The remaining notes are on the crystal's structure and ground state.", "The gap in r²SCAN+U may be too narrow, but a U on Mo or W can also open a gap in a crystal that is really a metal.", "r²SCAN+U can choose the wrong magnetic order, or give one to a crystal that really has none.", "A U can give moments to a compound with one d electron that really has none, as it does the metal SrVO₃, and VO₂, whose ions really pair."], "values": {"is_altermagnet": false, "largest_spin_moment_within_a_sphere_μB": 0.53}, "structure": {"cell": {"a": 5.689, "b": 9.881, "c": 5.72, "beta": 109.45}, "sites": [["Na", "2a", 0, 0, 0], ["Na", "4g", 0, 0.3333, 0], ["Ca", "4h", 0, 0.1698, 0.5], ["Mo", "2d", 0, 0.5, 0.5], ["O", "4i", 0.2864, 0, 0.7], ["O", "8j", 0.2216, 0.3519, 0.7167]], "relaxed_in": "r²SCAN+U (U = 2.7 eV on Mo)", "starting_structure": "a calculated one from the Alexandria database"}, "ground_state": {"method": "r²SCAN+U", "program": "dft", "energy_above_hull_meV_per_atom": 2, "magnetic_order": "antiferromagnetic"}, "notes_on_the_results": {"notes": ["In the calculated order, spins are parallel out to 5.70 Å, and opposed in all of the Mo–Mo pairs at 5.72 Å and in all at 6.59 Å. The real crystal's pattern can be another.", "It isn't an altermagnet, since a translation takes one spin's atoms to the other's, which makes the two spins' bands the same at every k-point. None of the orders that were searched is one."]}}